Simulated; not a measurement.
{"formula": "Y3Pd3Zn", "space_group": "Cmcm", "property": "electric field gradients and quadrupole couplings", "method": {"name": "r²SCAN", "program": "our DFT code", "known_error": "In our tests on 74 crystals, 83 quadrupole couplings of various elements lay typically 10% from the measured ones, and within 25% four times in five, though small ones can be far off."}, "notes": ["The gradients are for atoms at rest. Vzz is the tensor's principal value of largest size. A coupling is the size of eQVzz/h, for the isotope's tabulated quadrupole moment Q (Stone, IAEA, INDC(NDS)-0833, 2021). A site's number counts its element's sites in the structure's order."], "caution": "Some of these results are doubtful; see the notes after them.", "values": {"sites": {"Y1": {"Vzz_1e21_V_per_m2": 0.86, "asymmetry": 0.22}, "Y2": {"Vzz_1e21_V_per_m2": -2.39, "asymmetry": 0.71}, "Pd1": {"Vzz_1e21_V_per_m2": 8.22, "asymmetry": 0.97, "isotope": "105Pd", "quadrupole_coupling_size_MHz": 131, "highest_NQR_line_MHz": 34.9}, "Pd2": {"Vzz_1e21_V_per_m2": 11.6, "asymmetry": 0.56, "isotope": "105Pd", "quadrupole_coupling_size_MHz": 186, "highest_NQR_line_MHz": 52.9}, "Zn": {"Vzz_1e21_V_per_m2": 7.54, "asymmetry": 0.26, "Vzz_axis": "at 88° to its shortest bond (to Pd)", "isotope": "67Zn", "quadrupole_coupling_size_MHz": 22.3, "highest_NQR_line_MHz": 6.59}}}, "structure": {"cell": {"a": 4.028, "b": 10.28, "c": 14.445}, "sites": [["Y", "4c", 0, 0.0298, 0.25], ["Y", "8f", 0, 0.303, 0.104], ["Pd", "4c", 0, 0.7498, 0.25], ["Pd", "8f", 0, 0.4115, 0.5912], ["Zn", "4a", 0, 0, 0]], "relaxed_in": "r²SCAN", "starting_structure": "a calculated one from the Alexandria database"}, "ground_state": {"method": "r²SCAN", "program": "our DFT code", "energy_above_hull_meV_per_atom": 43, "magnetic_order": "none"}, "notes_on_the_results": {"notes": ["The gradient at Pd1 and Pd2 is what is left of large parts that cancel. In our repeats of gradients over 0.3 × 10²¹ V/m² that passed our other checks, our DFT code's and VASP's sizes differed by over a quarter at 3 of 36 sites of Pd and 12 of 55 of Pt.", "At Y1, Y2, Pd1 and Pd2, a coarser mesh of k-points may change the gradient by up to a quarter, or by 0.04 × 10²¹ V/m² where it is small.", "Where the asymmetry is near 1, Vzz's sign and axis say little."]}, "run_times": {"this_property": ["Our DFT code, r²SCAN single point with electric field gradients, 2 runs (14 atoms): 14 s (300 k-points) and 28 s (768 k-points) on 16 vCPUs (AMD EPYC)."]}}